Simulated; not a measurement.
{"formula": "Bi10Mo3O24", "space_group": "C2", "property": "pair of antisites", "of": {"defect": "Bi and Mo on each other's sites", "charge": 0}, "method": {"name": "r²SCAN supercell, relaxed in a fixed cell", "program": "dft", "known_error": "It wasn't checked against measurement; in our tests larger cells changed it by up to 0.52 eV, and may change it by more where the two atoms aren't neighbours or leave their sites."}, "notes": ["Only the neutral defect was calculated, though in a crystal with a gap a charged one may cost less.", "An element's sites are numbered in the order in which the structure lists them.", "The values leave out spin–orbit coupling.", "The remaining notes are on the crystal's structure and ground state.", "With spin–orbit coupling a gap in r²SCAN is usually too narrow, so it needn't be nearer the real one than the gap without."], "caution": "The crystal's structure or ground state is in some doubt; see the notes after the results.", "values": {"energy_to_exchange_two_nearby_atoms_eV": null}, "structure": {"cell": {"a": 23.734, "b": 5.658, "c": 8.729, "beta": 95.89}, "sites": [["Bi", "4c", 0.0367, 0.0003, 0.324], ["Bi", "4c", 0.0759, 0.5, 0.5907], ["Bi", "4c", 0.1483, 0.4789, 0.2475], ["Bi", "4c", 0.1929, 0.9182, 0.5458], ["Bi", "4c", 0.2397, 0.4764, 0.8126], ["Mo", "2a", 0, 0.5169, 0], ["Mo", "4c", 0.1265, 0.9575, 0.9251], ["O", "2b", 0, 0.2047, 0.5], ["O", "2b", 0, 0.7186, 0.5], ["O", "4c", 0.0102, 0.3472, 0.8353], ["O", "4c", 0.06, 0.6987, 0.0512], ["O", "4c", 0.0757, 0.892, 0.7666], ["O", "4c", 0.1029, 0.2669, 0.405], ["O", "4c", 0.1086, 0.1364, 0.0813], ["O", "4c", 0.1084, 0.7557, 0.4247], ["O", "4c", 0.171, 0.7153, 0.9892], ["O", "4c", 0.1757, 0.1386, 0.8372], ["O", "4c", 0.1757, 0.5725, 0.6438], ["O", "4c", 0.222, 0.7493, 0.3478], ["O", "4c", 0.2231, 0.2642, 0.313]], "relaxed_in": "r²SCAN", "starting_structure": "a calculated one from the Materials Project"}, "ground_state": {"method": "r²SCAN", "program": "dft", "energy_above_hull_meV_per_atom": 0, "magnetic_order": "none"}, "notes_on_the_results": {"notes": ["Its energy isn't settled. Of the 24 atoms over 5.0 Å away, it moves 1 by more than the 0.5 Å that is allowed. The largest such move is O's 0.65 Å, so the supercell may be too small for it, or the crystal unstable. In a supercell of 74 atoms that repeats every 10.4 Å, the calculation gave 1.11 eV for the exchange of Bi3–Mo2 (4.07 Å). A lone swap's energy in this crystal may be very different, so nothing here counts as a value. A learned potential (PET-OMat) gave DFT its first guess.", "The remaining notes are on the crystal's structure and ground state.", "The ground state's band edges weren't searched for again with spin–orbit coupling, so its gap with that may be too wide.", "Without spin–orbit coupling, a wide gap in r²SCAN of an oxide of Bi is typically within about 10% of the measured edge of absorption."]}, "run_times": {"this_property": ["The learned potential PET-OMat, relaxations of a supercell with an antisite pair (74 atoms, 21 defect positions): 3.2 min on 16 vCPUs (AMD EPYC).", "r²SCAN relaxation in a fixed cell, 15 runs (74 atoms, 8 k-points): from 66 s (8 steps) to 2.7 min (22 steps) on 16 vCPUs (AMD EPYC), summing to 21 min.", "r²SCAN single point, 31 runs: from 31 s (37 atoms, 36 k-points) to 71 s (74 atoms, 8 k-points, spin-polarised) on 16 vCPUs (AMD EPYC), summing to 29 min.", "r²SCAN single point (37 atoms, 16 k-points): 52 s on 4 vCPUs (Intel Xeon).", "Together these used 14 vCPU-hours.", "Its runs, timed or not, include those on the perfect crystal."]}}